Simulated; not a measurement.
{"material": "amorphous Sr₀.₆Hf₀.₄O₁.₄ on GaN", "family": "amorphous insulators on GaN and silicon carbide", "design": {"channel": "GaN", "host": "Sr", "guest": "Hf", "share": 0.4, "nitrogen": 0}, "what": "one periodic stack of amorphous Sr₀.₆Hf₀.₄O₁.₄ and GaN(0001), with two interfaces", "formula": "Ga120Hf18Sr27H18N120O72", "method": "Quenched from the melt with the learned potential PET-MAD, and partly relaxed in r²SCAN with the channel's inner planes held. The barriers use this stack's line-up, HSE06 edges for the channel, and dielectric-dependent PBE0 edges for the vibrating glass. The channel is two mirrored halves, whose backs are capped with hydrogen and face each other across a gap.", "check_against_measurements": {"summary": "Barriers for holes were compared with 18 photoemission values from three groups, mostly of simple oxides on GaN. A change of insulator within one group's values was 0.63 eV off, against 1.03 eV for predicting no change, but among the metal oxides alone it was hardly better than predicting no change. Barriers for electrons failed the same check (1.6 eV off, no better than no change), and oxynitrides, the interface's own dipole and the other properties are unchecked.", "properties": {"barrier for holes": {"bar": "missed, with an error in a change of 0.63 eV, where 0.5 was allowed and predicting no change gives 1.03", "least_change_taken_as_resolved": "0.65 eV"}}, "failed": {"barrier for electrons": "an error in a change of 1.63 eV, against a bar of 0.50 and 1.60 for predicting no change"}}, "known_limit": "Against 12 measured cases on GaN and SiC, ten of this method's conduction edges were within about 0.8 eV, as often high as low. MgO's was about 3 eV too low, and that of an oxide of Al and Ti 1.5 eV too high. So a change in the barrier for electrons between insulators was no better than predicting none.", "caveats": ["By our own rule, a cell is partly crystallised if its cations' strongest Bragg peak is over half a perfect crystal's. Glassy ones have 0.15 to 0.4 of it, and some lie between.", "The hybrid's gaps of these glasses can miss those of real films by about 2 eV either way. Silica's is 9.9 eV against a measured 8.9 (Afanas'ev and Stesmans, 2000), and MgO's barriers on GaN are 2.3 eV for holes and 0.1 for electrons, against a measured 1.2 and 2.8 (Supardan and colleagues, 2019)."], "quench_ps": 13.8, "partly_crystallised": false, "strongest_bragg_peak_of_the_cations": 0.291, "barriers_ev": {"electrons": 1.645, "holes": 0.772}, "r2scan_gap_at_one_k_point_ev": 1.903, "largest_force_left_ev_angstrom": 0.056, "structure_from_learned_potential": {"lattice_angstrom": [[9.567, 5.524, 0.0], [-9.567, 5.524, 0.0], [0.0, 0.0, 49.251]], "sites_fractional": [["Ga", 0.0048, 0.5007, 0.573], ["Ga", 0.1722, 0.8466, 0.5744], ["Ga", 0.9911, 0.9959, 0.5724], ["Ga", 0.1757, 0.3362, 0.57], ["Ga", 0.3344, 0.6713, 0.5624], ["Ga", 0.3303, 0.1644, 0.5553], ["Ga", 0.5059, 0.5025, 0.572], ["Ga", 0.6634, 0.8295, 0.571], ["Ga", 0.5042, 0.0081, 0.5711], ["Ga", 0.6738, 0.3367, 0.5692], ["Ga", 0.8443, 0.6682, 0.5721], ["Ga", 0.8342, 0.165, 0.5708], ["N", 0.1668, 0.6739, 0.5586], ["N", 0.3369, 0.9993, 0.5554], ["N", 0.1598, 0.1616, 0.5557], ["N", 0.341, 0.5065, 0.5563], ["N", 0.501, 0.8396, 0.5567], ["N", 0.5019, 0.3342, 0.5561], ["N", 0.673, 0.6666, 0.5579], ["N", 0.8292, 0.9976, 0.557], ["N", 0.671, 0.1687, 0.5563], ["N", 0.8413, 0.5013, 0.557], ["N", 0.0058, 0.8392, 0.5579], ["N", 0.0048, 0.3334, 0.5581], ["Ga", 0.1634, 0.6672, 0.5174], ["Ga", 0.3335, 0.9939, 0.5158], ["Ga", 0.1598, 0.1653, 0.5157], ["Ga", 0.3347, 0.4992, 0.5164], ["Ga", 0.5029, 0.8361, 0.5165], ["Ga", 0.5055, 0.3386, 0.5158], ["Ga", 0.6688, 0.6674, 0.5182], ["Ga", 0.8328, 0.9998, 0.5176], ["Ga", 0.6677, 0.167, 0.5172], ["Ga", 0.8354, 0.5013, 0.5176], ["Ga", 0.0007, 0.8345, 0.5184], ["Ga", 0.9995, 0.3335, 0.5181], ["N", 0.0, 0.5, 0.504], ["N", 0.1667, 0.8333, 0.504], ["N", 0.0, 0.0, 0.504], ["N", 0.1667, 0.3333, 0.504], ["N", 0.3333, 0.6667, 0.504], ["N", 0.3333, 0.1667, 0.504], ["N", 0.5, 0.5, 0.504], ["N", 0.6667, 0.8333, 0.504], ["N", 0.5, 0.0, 0.504], ["N", 0.6667, 0.3333, 0.504], ["N", 0.8333, 0.6667, 0.504], ["N", 0.8333, 0.1667, 0.504], ["Ga", 0.0, 0.5, 0.4642], ["Ga", 0.1667, 0.8333, 0.4642], ["Ga", 0.0, 0.0, 0.4642], ["Ga", 0.1667, 0.3333, 0.4642], ["Ga", 0.3333, 0.6667, 0.4642], ["Ga", 0.3333, 0.1667, 0.4642], ["Ga", 0.5, 0.5, 0.4642], ["Ga", 0.6667, 0.8333, 0.4642], ["Ga", 0.5, 0.0, 0.4642], ["Ga", 0.6667, 0.3333, 0.4642], ["Ga", 0.8333, 0.6667, 0.4642], ["Ga", 0.8333, 0.1667, 0.4642], ["N", 0.1667, 0.6667, 0.4512], ["N", 0.3333, 1.0, 0.4512], ["N", 0.1667, 0.1667, 0.4512], ["N", 0.3333, 0.5, 0.4512], ["N", 0.5, 0.8333, 0.4512], ["N", 0.5, 0.3333, 0.4512], ["N", 0.6667, 0.6667, 0.4512], ["N", 0.8333, 1.0, 0.4512], ["N", 0.6667, 0.1667, 0.4512], ["N", 0.8333, 0.5, 0.4512], ["N", 0.0, 0.8333, 0.4512], ["N", 1.0, 0.3333, 0.4512], ["Ga", 0.1667, 0.6667, 0.4115], ["Ga", 0.3333, 1.0, 0.4115], ["Ga", 0.1667, 0.1667, 0.4115], ["Ga", 0.3333, 0.5, 0.4115], ["Ga", 0.5, 0.8333, 0.4115], ["Ga", 0.5, 0.3333, 0.4115], ["Ga", 0.6667, 0.6667, 0.4115], ["Ga", 0.8333, 1.0, 0.4115], ["Ga", 0.6667, 0.1667, 0.4115], ["Ga", 0.8333, 0.5, 0.4115], ["Ga", 0.0, 0.8333, 0.4115], ["Ga", 1.0, 0.3333, 0.4115], ["N", 0.0, 0.5, 0.3985], ["N", 0.1667, 0.8333, 0.3985], ["N", 0.0, 0.0, 0.3985], ["N", 0.1667, 0.3333, 0.3985], ["N", 0.3333, 0.6667, 0.3985], ["N", 0.3333, 0.1667, 0.3985], ["N", 0.5, 0.5, 0.3985], ["N", 0.6667, 0.8333, 0.3985], ["N", 0.5, 0.0, 0.3985], ["N", 0.6667, 0.3333, 0.3985], ["N", 0.8333, 0.6667, 0.3985], ["N", 0.8333, 0.1667, 0.3985], ["Ga", 0.0, 0.5, 0.3588], ["Ga", 0.1667, 0.8333, 0.3588], ["Ga", 0.0, 0.0, 0.3588], ["Ga", 0.1667, 0.3333, 0.3588], ["Ga", 0.3333, 0.6667, 0.3588], ["Ga", 0.3333, 0.1667, 0.3588], ["Ga", 0.5, 0.5, 0.3588], ["Ga", 0.6667, 0.8333, 0.3588], ["Ga", 0.5, 0.0, 0.3588], ["Ga", 0.6667, 0.3333, 0.3588], ["Ga", 0.8333, 0.6667, 0.3588], ["Ga", 0.8333, 0.1667, 0.3588], ["N", 0.1667, 0.6667, 0.3458], ["N", 0.3333, 1.0, 0.3458], ["N", 0.1667, 0.1667, 0.3458], ["N", 0.3333, 0.5, 0.3458], ["N", 0.5, 0.8333, 0.3458], ["N", 0.5, 0.3333, 0.3458], ["N", 0.6667, 0.6667, 0.3458], ["N", 0.8333, 1.0, 0.3458], ["N", 0.6667, 0.1667, 0.3458], ["N", 0.8333, 0.5, 0.3458], ["N", 0.0, 0.8333, 0.3458], ["N", 1.0, 0.3333, 0.3458], ["H", 0.3333, 1.0, 0.325], ["H", 0.1667, 0.1667, 0.325], ["H", 0.3333, 0.5, 0.325], ["H", 0.5, 0.8333, 0.325], ["H", 0.6667, 0.6667, 0.325], ["H", 0.6667, 0.1667, 0.325], ["H", 0.8333, 0.5, 0.325], ["H", 0.0, 0.8333, 0.325], ["H", 1.0, 0.3333, 0.325], ["Ga", 0.9938, 0.4913, 0.9978], ["Ga", 0.1639, 0.8257, 0.9981], ["Ga", 0.9946, 0.9964, 0.0003], ["Ga", 0.1667, 0.3268, 0.9984], ["Ga", 0.3289, 0.6591, 0.9995], ["Ga", 0.3236, 0.154, 0.0028], ["Ga", 0.4992, 0.4836, 0.9977], ["Ga", 0.6569, 0.8202, 0.9999], ["Ga", 0.5005, 0.9903, 0.0033], ["Ga", 0.666, 0.3279, 0.9984], ["Ga", 0.8336, 0.6674, 0.9987], ["Ga", 0.835, 0.1619, 0.0098], ["N", 0.1595, 0.657, 0.0123], ["N", 0.3312, 0.9908, 0.0135], ["N", 0.1608, 0.1613, 0.0138], ["N", 0.3339, 0.4921, 0.0114], ["N", 0.4952, 0.8211, 0.0147], ["N", 0.497, 0.3196, 0.0131], ["N", 0.6618, 0.655, 0.0125], ["N", 0.8251, 0.9892, 0.0141], ["N", 0.6675, 0.1645, 0.0137], ["N", 0.8294, 0.4962, 0.0117], ["N", 0.0015, 0.8328, 0.0125], ["N", 0.0026, 0.3302, 0.0133], ["Ga", 0.1661, 0.6659, 0.0519], ["Ga", 0.3319, 0.998, 0.053], ["Ga", 0.1656, 0.1666, 0.0531], ["Ga", 0.3345, 0.4995, 0.0516], ["Ga", 0.4994, 0.8306, 0.0534], ["Ga", 0.5002, 0.3326, 0.0526], ["Ga", 0.6659, 0.6642, 0.0521], ["Ga", 0.8323, 0.9957, 0.0541], ["Ga", 0.6646, 0.1674, 0.054], ["Ga", 0.8331, 0.5, 0.0517], ["Ga", 0.0008, 0.8328, 0.0522], ["Ga", 0.0039, 0.3368, 0.0535], ["N", 0.0, 0.5, 0.0657], ["N", 0.1667, 0.8333, 0.0657], ["N", 0.0, 0.0, 0.0657], ["N", 0.1667, 0.3333, 0.0657], ["N", 0.3333, 0.6667, 0.0657], ["N", 0.3333, 0.1667, 0.0657], ["N", 0.5, 0.5, 0.0657], ["N", 0.6667, 0.8333, 0.0657], ["N", 0.5, 0.0, 0.0657], ["N", 0.6667, 0.3333, 0.0657], ["N", 0.8333, 0.6667, 0.0657], ["N", 0.8333, 0.1667, 0.0657], ["Ga", 0.0, 0.5, 0.1055], ["Ga", 0.1667, 0.8333, 0.1055], ["Ga", 0.0, 0.0, 0.1055], ["Ga", 0.1667, 0.3333, 0.1055], ["Ga", 0.3333, 0.6667, 0.1055], ["Ga", 0.3333, 0.1667, 0.1055], ["Ga", 0.5, 0.5, 0.1055], ["Ga", 0.6667, 0.8333, 0.1055], ["Ga", 0.5, 0.0, 0.1055], ["Ga", 0.6667, 0.3333, 0.1055], ["Ga", 0.8333, 0.6667, 0.1055], ["Ga", 0.8333, 0.1667, 0.1055], ["N", 0.1667, 0.6667, 0.1185], ["N", 0.3333, 1.0, 0.1185], ["N", 0.1667, 0.1667, 0.1185], ["N", 0.3333, 0.5, 0.1185], ["N", 0.5, 0.8333, 0.1185], ["N", 0.5, 0.3333, 0.1185], ["N", 0.6667, 0.6667, 0.1185], ["N", 0.8333, 1.0, 0.1185], ["N", 0.6667, 0.1667, 0.1185], ["N", 0.8333, 0.5, 0.1185], ["N", 0.0, 0.8333, 0.1185], ["N", 1.0, 0.3333, 0.1185], ["Ga", 0.1667, 0.6667, 0.1582], ["Ga", 0.3333, 1.0, 0.1582], ["Ga", 0.1667, 0.1667, 0.1582], ["Ga", 0.3333, 0.5, 0.1582], ["Ga", 0.5, 0.8333, 0.1582], ["Ga", 0.5, 0.3333, 0.1582], ["Ga", 0.6667, 0.6667, 0.1582], ["Ga", 0.8333, 1.0, 0.1582], ["Ga", 0.6667, 0.1667, 0.1582], ["Ga", 0.8333, 0.5, 0.1582], ["Ga", 0.0, 0.8333, 0.1582], ["Ga", 1.0, 0.3333, 0.1582], ["N", 0.0, 0.5, 0.1712], ["N", 0.1667, 0.8333, 0.1712], ["N", 0.0, 0.0, 0.1712], ["N", 0.1667, 0.3333, 0.1712], ["N", 0.3333, 0.6667, 0.1712], ["N", 0.3333, 0.1667, 0.1712], ["N", 0.5, 0.5, 0.1712], ["N", 0.6667, 0.8333, 0.1712], ["N", 0.5, 0.0, 0.1712], ["N", 0.6667, 0.3333, 0.1712], ["N", 0.8333, 0.6667, 0.1712], ["N", 0.8333, 0.1667, 0.1712], ["Ga", 0.0, 0.5, 0.2109], ["Ga", 0.1667, 0.8333, 0.2109], ["Ga", 0.0, 0.0, 0.2109], ["Ga", 0.1667, 0.3333, 0.2109], ["Ga", 0.3333, 0.6667, 0.2109], ["Ga", 0.3333, 0.1667, 0.2109], ["Ga", 0.5, 0.5, 0.2109], ["Ga", 0.6667, 0.8333, 0.2109], ["Ga", 0.5, 0.0, 0.2109], ["Ga", 0.6667, 0.3333, 0.2109], ["Ga", 0.8333, 0.6667, 0.2109], ["Ga", 0.8333, 0.1667, 0.2109], ["N", 0.1667, 0.6667, 0.2239], ["N", 0.3333, 1.0, 0.2239], ["N", 0.1667, 0.1667, 0.2239], ["N", 0.3333, 0.5, 0.2239], ["N", 0.5, 0.8333, 0.2239], ["N", 0.5, 0.3333, 0.2239], ["N", 0.6667, 0.6667, 0.2239], ["N", 0.8333, 1.0, 0.2239], ["N", 0.6667, 0.1667, 0.2239], ["N", 0.8333, 0.5, 0.2239], ["N", 0.0, 0.8333, 0.2239], ["N", 1.0, 0.3333, 0.2239], ["H", 0.3333, 1.0, 0.2446], ["H", 0.1667, 0.1667, 0.2446], ["H", 0.3333, 0.5, 0.2446], ["H", 0.5, 0.8333, 0.2446], ["H", 0.6667, 0.6667, 0.2446], ["H", 0.6667, 0.1667, 0.2446], ["H", 0.8333, 0.5, 0.2446], ["H", 0.0, 0.8333, 0.2446], ["H", 1.0, 0.3333, 0.2446], ["Sr", 0.8511, 0.8632, 0.8205], ["O", 0.2027, 0.3776, 0.7911], ["O", 0.2956, 0.8477, 0.7383], ["Hf", 0.3752, 0.0452, 0.7231], ["O", 0.6445, 0.6327, 0.8401], ["Sr", 0.4132, 0.535, 0.8179], ["Sr", 0.9955, 0.7854, 0.8815], ["O", 0.817, 0.1784, 0.8964], ["Hf", 0.4607, 0.2364, 0.9432], ["O", 0.9025, 0.081, 0.7899], ["O", 0.5283, 0.9738, 0.9675], ["O", 0.3368, 0.2547, 0.9156], ["Hf", 0.8227, 0.8386, 0.9382], ["O", 0.746, 0.9383, 0.9141], ["Hf", 0.0012, 0.5002, 0.6477], ["O", 0.005, 0.9669, 0.9159], ["Hf", 0.6239, 0.7048, 0.8733], ["O", 0.4634, 0.0716, 0.9254], ["Sr", 0.559, 0.0116, 0.8849], ["O", 0.7015, 0.2368, 0.7813], ["Sr", 0.0221, 0.8486, 0.638], ["O", 0.3071, 0.6964, 0.816], ["O", 0.3711, 0.761, 0.912], ["O", 0.7657, 0.7771, 0.6537], ["O", 0.5129, 0.4836, 0.6706], ["O", 0.9715, 0.0203, 0.9638], ["O", 0.1926, 0.3652, 0.849], ["Sr", 0.3732, 0.5411, 0.6377], ["O", 0.5238, 0.8051, 0.8576], ["O", 0.6656, 0.8085, 0.9632], ["O", 0.6349, 0.1189, 0.838], ["O", 0.4258, 0.522, 0.8846], ["O", 0.2142, 0.907, 0.6094], ["Sr", 0.8299, 0.5197, 0.934], ["Hf", 0.7736, 0.9373, 0.6341], ["Hf", 0.9007, 0.992, 0.7517], ["O", 0.1339, 0.4581, 0.6641], ["O", 0.8901, 0.6676, 0.6074], ["O", 0.5004, 0.4346, 0.9613], ["Hf", 0.1383, 0.1525, 0.9375], ["O", 0.5083, 0.0442, 0.6073], ["Sr", 0.3878, 0.911, 0.6508], ["O", 0.5987, 0.936, 0.7981], ["O", 0.2668, 0.9802, 0.6877], ["O", 0.7705, 0.7896, 0.7737], ["Sr", 0.2282, 0.6275, 0.7043], ["Sr", 0.5065, 0.2438, 0.8027], ["O", 0.6544, 0.2991, 0.9603], ["Hf", 0.7589, 0.1409, 0.8065], ["Sr", 0.4816, 0.6069, 0.9346], ["Sr", 0.7928, 0.1291, 0.6938], ["O", 0.0942, 0.2437, 0.9061], ["O", 0.9472, 0.3263, 0.8145], ["Hf", 0.2323, 0.02, 0.8411], ["Hf", 0.9157, 0.0596, 0.8862], ["O", 0.1585, 0.3124, 0.961], ["O", 0.3622, 0.2329, 0.7131], ["Hf", 0.4239, 0.2828, 0.6756], ["Sr", 0.1322, 0.4832, 0.9314], ["O", 0.825, 0.3288, 0.6576], ["Hf", 0.6761, 0.1861, 0.6299], ["Sr", 0.2627, 0.6581, 0.8699], ["O", 0.4806, 0.6454, 0.7394], ["Sr", 0.1735, 0.9087, 0.7772], ["Sr", 0.0916, 0.5097, 0.7829], ["Sr", 0.9679, 0.7011, 0.7163], ["O", 0.0578, 0.8395, 0.8343], ["O", 0.9554, 0.9935, 0.6095], ["Sr", 0.7004, 0.5349, 0.636], ["O", 0.5768, 0.1099, 0.7199], ["O", 0.9207, 0.0586, 0.665], ["O", 0.6252, 0.8148, 0.6071], ["O", 0.6806, 0.3378, 0.6062], ["Sr", 0.3719, 0.2059, 0.6133], ["O", 0.328, 0.9137, 0.8602], ["Hf", 0.363, 0.8613, 0.9441], ["O", 0.9902, 0.5248, 0.7399], ["O", 0.9611, 0.4488, 0.9619], ["Sr", 0.9126, 0.3457, 0.863], ["O", 0.9153, 0.1194, 0.8467], ["O", 0.3304, 0.6686, 0.9624], ["O", 0.5208, 0.2069, 0.6529], ["O", 0.047, 0.4954, 0.6091], ["O", 0.3571, 0.1179, 0.7599], ["O", 0.1572, 0.1, 0.8095], ["O", 0.4073, 0.7231, 0.6729], ["O", 0.7188, 0.5676, 0.7282], ["Sr", 0.7332, 0.355, 0.7398], ["O", 0.6554, 0.0157, 0.6531], ["Hf", 0.2869, 0.2974, 0.8759], ["Sr", 0.1001, 0.0767, 0.6954], ["O", 0.2901, 0.1342, 0.9647], ["O", 0.1889, 0.8278, 0.9611], ["O", 0.0244, 0.9173, 0.7401], ["O", 0.014, 0.5585, 0.8938], ["O", 0.8183, 0.1512, 0.6087], ["Sr", 0.6048, 0.7171, 0.6921], ["Hf", 0.4461, 0.8928, 0.8257], ["Hf", 0.0773, 0.2281, 0.8172], ["O", 0.5118, 0.479, 0.608], ["O", 0.253, 0.2205, 0.6556], ["O", 0.3871, 0.2459, 0.8491], ["O", 0.8553, 0.7012, 0.9621], ["O", 0.744, 0.9357, 0.7262], ["O", 0.7236, 0.671, 0.911], ["Hf", 0.6258, 0.6164, 0.7563], ["O", 0.2319, 0.3314, 0.6038], ["O", 0.1367, 0.0829, 0.8698], ["Sr", 0.0508, 0.241, 0.6335], ["O", 0.828, 0.8629, 0.8692], ["Sr", 0.2799, 0.2857, 0.7546], ["Sr", 0.7422, 0.1249, 0.9433], ["Sr", 0.5316, 0.8864, 0.7509], ["O", 0.5204, 0.454, 0.7804], ["O", 0.3555, 0.9974, 0.8104], ["O", 0.0244, 0.6613, 0.6691], ["O", 0.0297, 0.1716, 0.7334]]}, "structure_after_r2scan": {"lattice_angstrom": [[9.567, 5.524, 0.0], [-9.567, 5.524, 0.0], [0.0, 0.0, 49.251]], "sites_fractional": [["Ga", 0.005, 0.5033, 0.5733], ["Ga", 0.1713, 0.8494, 0.5741], ["Ga", 0.9907, 0.9986, 0.5722], ["Ga", 0.175, 0.3381, 0.5698], ["Ga", 0.3343, 0.6729, 0.5628], ["Ga", 0.3303, 0.1649, 0.5561], ["Ga", 0.5052, 0.5049, 0.572], ["Ga", 0.6635, 0.8325, 0.5709], ["Ga", 0.5041, 0.0101, 0.5714], ["Ga", 0.6734, 0.3388, 0.569], ["Ga", 0.8439, 0.6702, 0.5721], ["Ga", 0.8332, 0.1673, 0.5708], ["N", 0.1667, 0.6756, 0.5586], ["N", 0.3373, 0.0006, 0.5552], ["N", 0.1605, 0.1635, 0.5557], ["N", 0.3405, 0.5081, 0.5561], ["N", 0.5006, 0.8414, 0.5566], ["N", 0.5011, 0.3358, 0.5561], ["N", 0.6726, 0.669, 0.5579], ["N", 0.8291, 0.0004, 0.5568], ["N", 0.6704, 0.1705, 0.5563], ["N", 0.8416, 0.5037, 0.5569], ["N", 0.0047, 0.8413, 0.5577], ["N", 0.0043, 0.3359, 0.5581], ["Ga", 0.1634, 0.6674, 0.5177], ["Ga", 0.3336, 0.9945, 0.5159], ["Ga", 0.16, 0.1653, 0.5159], ["Ga", 0.3348, 0.4998, 0.5166], ["Ga", 0.5026, 0.8364, 0.5168], ["Ga", 0.5052, 0.3385, 0.5161], ["Ga", 0.6689, 0.6677, 0.5183], ["Ga", 0.8327, 0.0002, 0.5177], ["Ga", 0.6676, 0.167, 0.5174], ["Ga", 0.8356, 0.5017, 0.5177], ["Ga", 0.0004, 0.8346, 0.5184], ["Ga", 0.9992, 0.3338, 0.5183], ["N", 0.0, 0.5, 0.504], ["N", 0.1667, 0.8333, 0.504], ["N", 0.0, 0.0, 0.504], ["N", 0.1667, 0.3333, 0.504], ["N", 0.3333, 0.6667, 0.504], ["N", 0.3333, 0.1667, 0.504], ["N", 0.5, 0.5, 0.504], ["N", 0.6667, 0.8333, 0.504], ["N", 0.5, 0.0, 0.504], ["N", 0.6667, 0.3333, 0.504], ["N", 0.8333, 0.6667, 0.504], ["N", 0.8333, 0.1667, 0.504], ["Ga", 0.0, 0.5, 0.4642], ["Ga", 0.1667, 0.8333, 0.4642], ["Ga", 0.0, 0.0, 0.4642], ["Ga", 0.1667, 0.3333, 0.4642], ["Ga", 0.3333, 0.6667, 0.4642], ["Ga", 0.3333, 0.1667, 0.4642], ["Ga", 0.5, 0.5, 0.4642], ["Ga", 0.6667, 0.8333, 0.4642], ["Ga", 0.5, 0.0, 0.4642], ["Ga", 0.6667, 0.3333, 0.4642], ["Ga", 0.8333, 0.6667, 0.4642], ["Ga", 0.8333, 0.1667, 0.4642], ["N", 0.1667, 0.6667, 0.4512], ["N", 0.3333, 1.0, 0.4512], ["N", 0.1667, 0.1667, 0.4512], ["N", 0.3333, 0.5, 0.4512], ["N", 0.5, 0.8333, 0.4512], ["N", 0.5, 0.3333, 0.4512], ["N", 0.6667, 0.6667, 0.4512], ["N", 0.8333, 1.0, 0.4512], ["N", 0.6667, 0.1667, 0.4512], ["N", 0.8333, 0.5, 0.4512], ["N", 0.0, 0.8333, 0.4512], ["N", 1.0, 0.3333, 0.4512], ["Ga", 0.1667, 0.6667, 0.4115], ["Ga", 0.3333, 1.0, 0.4115], ["Ga", 0.1667, 0.1667, 0.4115], ["Ga", 0.3333, 0.5, 0.4115], ["Ga", 0.5, 0.8333, 0.4115], ["Ga", 0.5, 0.3333, 0.4115], ["Ga", 0.6667, 0.6667, 0.4115], ["Ga", 0.8333, 1.0, 0.4115], ["Ga", 0.6667, 0.1667, 0.4115], ["Ga", 0.8333, 0.5, 0.4115], ["Ga", 0.0, 0.8333, 0.4115], ["Ga", 1.0, 0.3333, 0.4115], ["N", 0.0, 0.5, 0.3985], ["N", 0.1667, 0.8333, 0.3985], ["N", 0.0, 0.0, 0.3985], ["N", 0.1667, 0.3333, 0.3985], ["N", 0.3333, 0.6667, 0.3985], ["N", 0.3333, 0.1667, 0.3985], ["N", 0.5, 0.5, 0.3985], ["N", 0.6667, 0.8333, 0.3985], ["N", 0.5, 0.0, 0.3985], ["N", 0.6667, 0.3333, 0.3985], ["N", 0.8333, 0.6667, 0.3985], ["N", 0.8333, 0.1667, 0.3985], ["Ga", 0.0, 0.5, 0.3588], ["Ga", 0.1667, 0.8333, 0.3588], ["Ga", 0.0, 0.0, 0.3588], ["Ga", 0.1667, 0.3333, 0.3588], ["Ga", 0.3333, 0.6667, 0.3588], ["Ga", 0.3333, 0.1667, 0.3588], ["Ga", 0.5, 0.5, 0.3588], ["Ga", 0.6667, 0.8333, 0.3588], ["Ga", 0.5, 0.0, 0.3588], ["Ga", 0.6667, 0.3333, 0.3588], ["Ga", 0.8333, 0.6667, 0.3588], ["Ga", 0.8333, 0.1667, 0.3588], ["N", 0.1667, 0.6667, 0.3458], ["N", 0.3333, 1.0, 0.3458], ["N", 0.1667, 0.1667, 0.3458], ["N", 0.3333, 0.5, 0.3458], ["N", 0.5, 0.8333, 0.3458], ["N", 0.5, 0.3333, 0.3458], ["N", 0.6667, 0.6667, 0.3458], ["N", 0.8333, 1.0, 0.3458], ["N", 0.6667, 0.1667, 0.3458], ["N", 0.8333, 0.5, 0.3458], ["N", 0.0, 0.8333, 0.3458], ["N", 1.0, 0.3333, 0.3458], ["H", 0.3333, 1.0, 0.325], ["H", 0.1667, 0.1667, 0.325], ["H", 0.3333, 0.5, 0.325], ["H", 0.5, 0.8333, 0.325], ["H", 0.6667, 0.6667, 0.325], ["H", 0.6667, 0.1667, 0.325], ["H", 0.8333, 0.5, 0.325], ["H", 0.0, 0.8333, 0.325], ["H", 1.0, 0.3333, 0.325], ["Ga", 0.9926, 0.4937, 0.9973], ["Ga", 0.1647, 0.8295, 0.9978], ["Ga", 0.9961, 0.0007, 0.0002], ["Ga", 0.1672, 0.3313, 0.9985], ["Ga", 0.3296, 0.6637, 0.9991], ["Ga", 0.3239, 0.1578, 0.0024], ["Ga", 0.4999, 0.489, 0.9978], ["Ga", 0.6575, 0.8241, 0.9997], ["Ga", 0.5026, 0.9952, 0.0026], ["Ga", 0.6659, 0.3326, 0.9982], ["Ga", 0.8345, 0.6728, 0.9982], ["Ga", 0.8353, 0.1641, 0.0097], ["N", 0.1594, 0.6599, 0.012], ["N", 0.3326, 0.9948, 0.0132], ["N", 0.1618, 0.1653, 0.0138], ["N", 0.3347, 0.4969, 0.0114], ["N", 0.4959, 0.8255, 0.0145], ["N", 0.4969, 0.3236, 0.013], ["N", 0.6629, 0.6592, 0.0125], ["N", 0.8259, 0.9918, 0.0142], ["N", 0.6687, 0.1689, 0.0136], ["N", 0.8298, 0.5007, 0.0115], ["N", 0.0027, 0.8368, 0.0124], ["N", 0.0024, 0.3333, 0.0133], ["Ga", 0.1659, 0.6662, 0.0516], ["Ga", 0.3321, 0.9984, 0.0527], ["Ga", 0.1658, 0.167, 0.053], ["Ga", 0.3346, 0.5003, 0.0515], ["Ga", 0.4993, 0.8311, 0.0531], ["Ga", 0.5001, 0.333, 0.0524], ["Ga", 0.6661, 0.6647, 0.0519], ["Ga", 0.8322, 0.9959, 0.0539], ["Ga", 0.6646, 0.1678, 0.0537], ["Ga", 0.8331, 0.5008, 0.0515], ["Ga", 0.0008, 0.8333, 0.052], ["Ga", 0.004, 0.3372, 0.0533], ["N", 0.0, 0.5, 0.0657], ["N", 0.1667, 0.8333, 0.0657], ["N", 0.0, 0.0, 0.0657], ["N", 0.1667, 0.3333, 0.0657], ["N", 0.3333, 0.6667, 0.0657], ["N", 0.3333, 0.1667, 0.0657], ["N", 0.5, 0.5, 0.0657], ["N", 0.6667, 0.8333, 0.0657], ["N", 0.5, 0.0, 0.0657], ["N", 0.6667, 0.3333, 0.0657], ["N", 0.8333, 0.6667, 0.0657], ["N", 0.8333, 0.1667, 0.0657], ["Ga", 0.0, 0.5, 0.1055], ["Ga", 0.1667, 0.8333, 0.1055], ["Ga", 0.0, 0.0, 0.1055], ["Ga", 0.1667, 0.3333, 0.1055], ["Ga", 0.3333, 0.6667, 0.1055], ["Ga", 0.3333, 0.1667, 0.1055], ["Ga", 0.5, 0.5, 0.1055], ["Ga", 0.6667, 0.8333, 0.1055], ["Ga", 0.5, 0.0, 0.1055], ["Ga", 0.6667, 0.3333, 0.1055], ["Ga", 0.8333, 0.6667, 0.1055], ["Ga", 0.8333, 0.1667, 0.1055], ["N", 0.1667, 0.6667, 0.1185], ["N", 0.3333, 1.0, 0.1185], ["N", 0.1667, 0.1667, 0.1185], ["N", 0.3333, 0.5, 0.1185], ["N", 0.5, 0.8333, 0.1185], ["N", 0.5, 0.3333, 0.1185], ["N", 0.6667, 0.6667, 0.1185], ["N", 0.8333, 1.0, 0.1185], ["N", 0.6667, 0.1667, 0.1185], ["N", 0.8333, 0.5, 0.1185], ["N", 0.0, 0.8333, 0.1185], ["N", 1.0, 0.3333, 0.1185], ["Ga", 0.1667, 0.6667, 0.1582], ["Ga", 0.3333, 1.0, 0.1582], ["Ga", 0.1667, 0.1667, 0.1582], ["Ga", 0.3333, 0.5, 0.1582], ["Ga", 0.5, 0.8333, 0.1582], ["Ga", 0.5, 0.3333, 0.1582], ["Ga", 0.6667, 0.6667, 0.1582], ["Ga", 0.8333, 1.0, 0.1582], ["Ga", 0.6667, 0.1667, 0.1582], ["Ga", 0.8333, 0.5, 0.1582], ["Ga", 0.0, 0.8333, 0.1582], ["Ga", 1.0, 0.3333, 0.1582], ["N", 0.0, 0.5, 0.1712], ["N", 0.1667, 0.8333, 0.1712], ["N", 0.0, 0.0, 0.1712], ["N", 0.1667, 0.3333, 0.1712], ["N", 0.3333, 0.6667, 0.1712], ["N", 0.3333, 0.1667, 0.1712], ["N", 0.5, 0.5, 0.1712], ["N", 0.6667, 0.8333, 0.1712], ["N", 0.5, 0.0, 0.1712], ["N", 0.6667, 0.3333, 0.1712], ["N", 0.8333, 0.6667, 0.1712], ["N", 0.8333, 0.1667, 0.1712], ["Ga", 0.0, 0.5, 0.2109], ["Ga", 0.1667, 0.8333, 0.2109], ["Ga", 0.0, 0.0, 0.2109], ["Ga", 0.1667, 0.3333, 0.2109], ["Ga", 0.3333, 0.6667, 0.2109], ["Ga", 0.3333, 0.1667, 0.2109], ["Ga", 0.5, 0.5, 0.2109], ["Ga", 0.6667, 0.8333, 0.2109], ["Ga", 0.5, 0.0, 0.2109], ["Ga", 0.6667, 0.3333, 0.2109], ["Ga", 0.8333, 0.6667, 0.2109], ["Ga", 0.8333, 0.1667, 0.2109], ["N", 0.1667, 0.6667, 0.2239], ["N", 0.3333, 1.0, 0.2239], ["N", 0.1667, 0.1667, 0.2239], ["N", 0.3333, 0.5, 0.2239], ["N", 0.5, 0.8333, 0.2239], ["N", 0.5, 0.3333, 0.2239], ["N", 0.6667, 0.6667, 0.2239], ["N", 0.8333, 1.0, 0.2239], ["N", 0.6667, 0.1667, 0.2239], ["N", 0.8333, 0.5, 0.2239], ["N", 0.0, 0.8333, 0.2239], ["N", 1.0, 0.3333, 0.2239], ["H", 0.3333, 1.0, 0.2446], ["H", 0.1667, 0.1667, 0.2446], ["H", 0.3333, 0.5, 0.2446], ["H", 0.5, 0.8333, 0.2446], ["H", 0.6667, 0.6667, 0.2446], ["H", 0.6667, 0.1667, 0.2446], ["H", 0.8333, 0.5, 0.2446], ["H", 0.0, 0.8333, 0.2446], ["H", 1.0, 0.3333, 0.2446], ["Sr", 0.8482, 0.888, 0.8207], ["O", 0.1991, 0.4021, 0.7914], ["O", 0.2929, 0.8709, 0.7377], ["Hf", 0.3778, 0.0707, 0.7241], ["O", 0.6452, 0.6531, 0.84], ["Sr", 0.4109, 0.5576, 0.8184], ["Sr", 0.9942, 0.8056, 0.8811], ["O", 0.8172, 0.2017, 0.8964], ["Hf", 0.459, 0.249, 0.943], ["O", 0.902, 0.1054, 0.7896], ["O", 0.5362, 0.9854, 0.9669], ["O", 0.338, 0.2706, 0.9154], ["Hf", 0.8259, 0.8552, 0.9382], ["O", 0.7574, 0.9653, 0.9158], ["Hf", 0.0052, 0.5141, 0.6482], ["O", 0.0094, 0.9828, 0.9156], ["Hf", 0.623, 0.724, 0.8731], ["O", 0.458, 0.0821, 0.9257], ["Sr", 0.5592, 0.0296, 0.8853], ["O", 0.7044, 0.2655, 0.7818], ["Sr", 0.0186, 0.8565, 0.6377], ["O", 0.3067, 0.7219, 0.8156], ["O", 0.378, 0.7803, 0.9114], ["O", 0.7633, 0.7847, 0.6527], ["O", 0.5169, 0.4906, 0.6714], ["O", 0.9742, 0.0312, 0.9641], ["O", 0.1932, 0.3879, 0.8492], ["Sr", 0.3709, 0.5403, 0.6394], ["O", 0.5241, 0.8252, 0.857], ["O", 0.6649, 0.8129, 0.9631], ["O", 0.6335, 0.1406, 0.8381], ["O", 0.4262, 0.5405, 0.8845], ["O", 0.2105, 0.9177, 0.6086], ["Sr", 0.8316, 0.5335, 0.9332], ["Hf", 0.7731, 0.9472, 0.634], ["Hf", 0.8953, 0.011, 0.7515], ["O", 0.1324, 0.4668, 0.6651], ["O", 0.8888, 0.6717, 0.6073], ["O", 0.4994, 0.4446, 0.9614], ["Hf", 0.1398, 0.1648, 0.9375], ["O", 0.507, 0.0501, 0.6074], ["Sr", 0.3892, 0.9198, 0.6527], ["O", 0.5956, 0.9618, 0.7974], ["O", 0.2838, 0.0207, 0.6869], ["O", 0.7613, 0.8108, 0.7739], ["Sr", 0.2349, 0.6214, 0.707], ["Sr", 0.5059, 0.2675, 0.8026], ["O", 0.6524, 0.3093, 0.9602], ["Hf", 0.7581, 0.1647, 0.8064], ["Sr", 0.4841, 0.618, 0.9345], ["Sr", 0.7947, 0.1434, 0.694], ["O", 0.0955, 0.2613, 0.9068], ["O", 0.9461, 0.3495, 0.815], ["Hf", 0.2319, 0.0435, 0.8412], ["Hf", 0.9185, 0.0826, 0.8861], ["O", 0.1583, 0.3231, 0.9612], ["O", 0.3574, 0.2552, 0.7142], ["Hf", 0.4223, 0.2887, 0.6764], ["Sr", 0.1319, 0.4941, 0.931], ["O", 0.8282, 0.3418, 0.6565], ["Hf", 0.6742, 0.1946, 0.6299], ["Sr", 0.2613, 0.6812, 0.8698], ["O", 0.4746, 0.6588, 0.7382], ["Sr", 0.1731, 0.9324, 0.7778], ["Sr", 0.0927, 0.539, 0.7847], ["Sr", 0.9819, 0.7243, 0.717], ["O", 0.0562, 0.8639, 0.8338], ["O", 0.954, 0.0009, 0.609], ["Sr", 0.6988, 0.539, 0.6364], ["O", 0.578, 0.133, 0.7204], ["O", 0.9211, 0.0683, 0.6645], ["O", 0.6265, 0.8258, 0.6067], ["O", 0.6799, 0.344, 0.6056], ["Sr", 0.3677, 0.2125, 0.6141], ["O", 0.3266, 0.9356, 0.8603], ["Hf", 0.3681, 0.875, 0.944], ["O", 0.0002, 0.5465, 0.7399], ["O", 0.9557, 0.4496, 0.9614], ["Sr", 0.9026, 0.3672, 0.8627], ["O", 0.9125, 0.1412, 0.8467], ["O", 0.332, 0.6784, 0.962], ["O", 0.5238, 0.2212, 0.6523], ["O", 0.0497, 0.5034, 0.6094], ["O", 0.3586, 0.1414, 0.7607], ["O", 0.1602, 0.1273, 0.8093], ["O", 0.4064, 0.7287, 0.6734], ["O", 0.7258, 0.5921, 0.7295], ["Sr", 0.7436, 0.3793, 0.7398], ["O", 0.6549, 0.0255, 0.6533], ["Hf", 0.2861, 0.3185, 0.8761], ["Sr", 0.1005, 0.0989, 0.6959], ["O", 0.2897, 0.1442, 0.9645], ["O", 0.1917, 0.837, 0.961], ["O", 0.0231, 0.9411, 0.7402], ["O", 0.0134, 0.5786, 0.8939], ["O", 0.8168, 0.1584, 0.6085], ["Sr", 0.6093, 0.7285, 0.6918], ["Hf", 0.4465, 0.9181, 0.8258], ["Hf", 0.0763, 0.2521, 0.8176], ["O", 0.5099, 0.4844, 0.608], ["O", 0.2577, 0.244, 0.6558], ["O", 0.3859, 0.2669, 0.8497], ["O", 0.857, 0.7123, 0.9617], ["O", 0.739, 0.949, 0.7257], ["O", 0.725, 0.6911, 0.9104], ["Hf", 0.6226, 0.6358, 0.7563], ["O", 0.2286, 0.334, 0.6037], ["O", 0.1314, 0.1057, 0.8693], ["Sr", 0.0483, 0.2531, 0.6335], ["O", 0.8255, 0.8853, 0.8694], ["Sr", 0.2759, 0.306, 0.7559], ["Sr", 0.7543, 0.1535, 0.9436], ["Sr", 0.528, 0.9029, 0.7505], ["O", 0.5151, 0.4774, 0.7807], ["O", 0.3544, 0.0216, 0.8109], ["O", 0.0255, 0.6755, 0.6689], ["O", 0.0156, 0.1885, 0.7317]]}, "definitions": "The barrier for holes is the channel's valence edge less the insulator's, and that for electrons is the insulator's conduction edge less the channel's. By our own rule, the glass's valence edge passes over one filled level for every 20 anions, which in oxides usually puts it 0.2 to 0.7 eV under the highest, and with nitrogen can put it further. Its conduction edge passes over up to as many empty levels that are spread over fewer than ten atoms.", "run_times": ["r²SCAN and HSE06 on the channel's crystal (4 atoms): 11 s on 16 vCPUs (Intel Xeon).", "melt, quench and vibrations of the glass with PET-MAD, 6 runs (101 atoms): 1,459 to 1,551 s each on 4 vCPUs (AMD EPYC).", "r²SCAN relaxation of the glass in the DFT code, 6 runs (101 atoms): 190 to 636 s each on 16 vCPUs (AMD EPYC, Intel Xeon).", "levels of the glass in the DFT code, once with HSE06 and twice with dielectric-dependent PBE0, 6 runs (101 atoms): 449 to 887 s each on 16 vCPUs (AMD EPYC, Intel Xeon).", "melt and quench of the insulator on the channel with PET-MAD, 10 runs (285 atoms): 770 to 1,426 s each on 16 vCPUs (AMD EPYC, Intel Xeon).", "r²SCAN relaxation of the stack in the DFT code, 10 runs (375 atoms): 594 to 1,557 s each on 16 vCPUs (AMD EPYC, Intel Xeon)."]}